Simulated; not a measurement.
{"material": "amorphous SiO₂/largely crystalline HfO₂ with an oxide layer of 75% Ti and 25% Bi", "family": "dipole layers between amorphous silica and largely crystalline hafnia", "design": {"dopant": "Ti", "codopant": "Bi", "share": 25}, "added_cations_1e14_per_cm2": {"Bi": 1.81, "Ti": 5.44}, "method": "Learned potentials made this structure. NEP89 quenched the two films, and PET-MAD relaxed them, and then, with every mass set to 25 u, melted the middle of the stack at 5000 K, held it at 3200 K for 4.5 ps, cooled it to 1400 K in 9 ps and then to 100 K, and relaxed it. r²SCAN at 500 eV (PAW, Γ point, dipole correction) then relaxed it for up to 12 steps, towards 0.12 eV/Å. Atoms tagged 0 stayed where the potentials put them, and those tagged 2 moved as one body. The undoped stacks' and crystalline oxides' values were calculated beforehand in the DFT code, with the same PAW files. A threshold shift is the vacuum step of a blank, which is the same stack with a layer of HfO₂, less this stack's.", "check_against_measurements": "This method missed its check: for six elements, differences between mean shifts were 0.32 V off, where 0.25 was allowed and predicting no change gives 0.44. That supports a large change's direction, and not its size. The other quantities are unchecked. No measured shift was compared for Bi. Measured with Ti alone, in other stacks: about +0.25 V for 1 nm of its oxide (Maeng et al., Applied Physics Letters 96, 082905, 2010).", "limits": "There is no silicon channel, gate metal or fixed charge, and the layer was put at the interface by hand. The potentials have no explicit long-range electrostatics. PET-MAD's energies favour large dipoles more than r²SCAN's do, so it probably exaggerates differences between layers. The slab's free faces can set its gap. The melt's height is fixed by an assumed volume for each oxide, which the added thickness mostly repeats.", "note": "This is one small glass. Its step scatters from glass to glass by 0.6 to 1.2 V, depending on the layer, so only the mean of many is a prediction. A state's shares are as the DFT code divides it among the atoms, and another division would give other shares.", "zero_of_the_shifts": "The blank only adds HfO₂ to HfO₂, which should shift nothing, yet its vacuum step lies 0.26 ± 0.05 V from that of the stack with no layer, for an unknown cause. So the zero of these shifts is unsure by about that much, and those from the blank were mostly more negative than the measured ones.", "threshold_shift_of_all_cells_V": {"mean": -0.28, "standard_error": 0.057, "cells": 126, "mean_from_the_stack_with_no_layer": -0.018}, "r2SCAN": {"vacuum_step_hafnia_less_silica_eV": -1.732, "slab_gap_eV": 3.24, "highest_filled_state_shares": {"O": 0.95, "Si": 0.0, "Hf": 0.04, "Ti": 0.0, "Bi": 0.0}, "lowest_empty_state_shares": {"O": 0.22, "Si": 0.0, "Hf": 0.02, "Ti": 0.72, "Bi": 0.05}, "threshold_shift_V": -0.093, "largest_force_left_eV_per_angstrom": 0.096, "dopants": {"Bi": {"effective_coordination_number": 3.37, "oxygen_bond_angstrom": 2.185, "share_of_its_oxygens_on_Si": 0.5, "share_of_its_oxygens_on_Hf": 0.38}, "Ti": {"effective_coordination_number": 4.66, "oxygen_bond_angstrom": 1.879, "share_of_its_oxygens_on_Si": 0.14, "share_of_its_oxygens_on_Hf": 0.67}}, "Si_O_Si_bridges": 44, "oxygens_on_one_Si": 8, "O_O_bonds": 0}, "structure_from_the_learned_potentials": {"cell_angstrom": [10.5, 10.5, 29.0], "elements": "O Si O O O O O O Si Si O O O Si O O O Si O O Si O O O Si Si O Si Si Si Si O O O O O O Si Si O Si O Si O O O O O Si Si O O O Si O O O Si O O Si O Si O O Si Si O O O O O Hf O O O Hf O O O O O O O O O Hf O Hf O O O O O O O Hf O O O O O Hf O Hf O O O Hf O Hf Hf Hf O O O Hf O Hf Hf O O O Hf Hf O Hf O Hf O O Hf O O O Hf O Hf Hf Hf O Hf O O O Ti Ti O O O O Bi O O O Ti O Bi O O Ti Ti Ti O O O O", "tags": "11000011000111110101000110110001100010001001010111000100100101010110100021211122221122221212212211122111121222221212111121122122212211111212211111111111111111111111111", "positions_angstrom": [[9.772, 4.35, 11.987], [0.783, 1.156, 9.242], [7.84, 9.416, 5.623], [8.157, 5.403, 7.412], [1.144, 0.239, 5.87], [3.814, 4.537, 5.61], [6.921, 8.809, 10.278], [6.694, 0.864, 9.697], [5.002, 1.686, 6.145], [2.759, 5.348, 6.573], [5.724, 2.92, 5.399], [3.141, 2.979, 13.669], [4.452, 9.975, 9.936], [3.248, 1.393, 13.371], [7.163, 4.49, 11.463], [1.531, 0.972, 17.951], [7.448, 3.324, 8.921], [8.605, 5.212, 11.21], [1.737, 1.59, 7.992], [3.443, 1.193, 11.772], [8.158, 5.497, 5.785], [0.932, 2.723, 5.672], [3.029, 6.828, 5.991], [9.205, 5.097, 9.714], [8.267, 8.375, 11.138], [9.995, 9.21, 8.675], [9.571, 8.711, 10.18], [0.459, 3.248, 11.504], [6.322, 9.556, 6.189], [4.019, 7.942, 6.607], [8.679, 4.283, 8.463], [5.355, 5.68, 9.936], [8.394, 6.774, 11.486], [1.177, 5.092, 6.472], [6.14, 9.698, 7.807], [0.122, 8.522, 5.627], [0.284, 2.203, 12.707], [4.744, 5.787, 8.469], [5.435, 4.437, 5.854], [9.903, 0.354, 8.725], [5.634, 4.403, 10.915], [5.652, 0.36, 5.529], [0.051, 3.935, 6.25], [4.586, 4.471, 12.112], [9.838, 3.474, 7.644], [5.28, 3.049, 10.103], [8.956, 8.503, 7.663], [1.767, 0.18, 10.113], [3.157, 10.315, 10.918], [6.225, 2.265, 9.045], [4.578, 7.365, 8.044], [5.369, 8.294, 5.775], [9.338, 4.465, 5.296], [5.16, 0.238, 15.52], [8.583, 6.984, 5.385], [2.973, 9.179, 6.516], [0.276, 2.458, 10.098], [1.333, 9.26, 6.473], [5.412, 1.902, 7.69], [1.933, 3.937, 11.496], [9.041, 8.372, 6.041], [4.524, 0.589, 14.028], [1.845, 1.586, 6.372], [8.191, 9.01, 12.646], [5.596, 4.886, 7.416], [3.076, 4.239, 12.618], [6.022, 9.895, 9.438], [3.397, 1.702, 5.962], [2.92, 9.117, 11.978], [3.217, 5.222, 8.156], [0.969, 8.95, 8.03], [6.674, 5.241, 5.155], [6.534, 7.753, 23.418], [1.393, 6.012, 19.669], [10.49, 6.014, 23.792], [1.473, 2.495, 20.083], [8.078, 9.402, 18.622], [9.336, 4.29, 18.195], [2.432, 9.511, 23.839], [5.237, 9.502, 23.788], [2.751, 4.255, 22.015], [0.031, 4.266, 21.829], [4.17, 9.497, 20.04], [6.648, 5.83, 19.707], [2.433, 6.005, 23.833], [8.007, 0.756, 22.028], [6.533, 0.754, 23.415], [7.679, 9.507, 23.845], [0.159, 4.187, 19.777], [0.038, 0.758, 21.832], [6.976, 7.771, 18.159], [10.483, 2.518, 23.783], [2.757, 0.756, 22.024], [1.622, 8.008, 17.938], [5.288, 7.748, 21.83], [8.009, 7.76, 22.034], [3.003, 9.574, 18.237], [3.259, 5.909, 16.074], [6.824, 0.371, 18.078], [5.28, 4.252, 21.822], [2.427, 2.51, 23.834], [4.045, 0.897, 18.379], [5.535, 0.727, 19.701], [9.555, 7.79, 18.196], [2.821, 2.517, 18.63], [0.039, 7.772, 21.839], [0.512, 4.487, 14.838], [8.003, 4.262, 22.022], [3.871, 6.005, 22.305], [7.674, 2.507, 23.834], [9.121, 6.01, 22.318], [1.283, 4.259, 23.412], [2.801, 6.093, 18.067], [5.286, 0.749, 21.827], [0.948, 6.074, 16.829], [5.236, 5.998, 23.784], [5.48, 7.697, 19.677], [0.162, 2.575, 16.252], [0.429, 7.81, 19.724], [8.18, 6.074, 18.367], [5.232, 2.506, 23.781], [3.981, 9.889, 16.294], [4.131, 6.054, 20.161], [1.289, 7.76, 23.422], [1.284, 0.759, 23.417], [1.4, 3.995, 18.027], [3.872, 9.506, 22.311], [7.679, 6.003, 23.843], [9.117, 2.511, 22.309], [6.673, 9.446, 20.082], [10.489, 9.518, 23.803], [3.867, 2.506, 22.304], [4.163, 2.53, 20.251], [5.566, 1.697, 16.107], [9.409, 9.537, 20.185], [9.861, 2.76, 14.343], [9.466, 2.46, 20.185], [6.529, 4.255, 23.41], [0.226, 0.805, 19.702], [9.125, 9.511, 22.323], [2.758, 7.758, 22.027], [5.319, 4.306, 19.731], [1.47, 9.615, 19.812], [9.362, 6.011, 20.145], [6.433, 9.763, 15.147], [7.59, 5.383, 15.448], [1.862, 5.846, 14.964], [2.0, 0.575, 14.036], [8.173, 3.8, 14.698], [2.662, 5.597, 13.359], [9.407, 0.915, 15.025], [7.269, 2.282, 17.178], [7.172, 6.947, 14.538], [6.839, 4.958, 17.043], [9.506, 0.388, 17.956], [7.735, 8.682, 14.446], [3.927, 4.259, 18.274], [2.707, 9.095, 14.133], [0.976, 9.601, 16.127], [6.407, 2.671, 19.116], [0.046, 4.441, 16.749], [0.157, 7.933, 16.367], [0.041, 0.66, 16.444], [9.047, 8.655, 15.731], [4.087, 7.734, 18.2], [1.0, 7.481, 14.713], [9.078, 5.946, 16.308]]}, "structure_after_r2SCAN": {"cell_angstrom": [10.5, 10.5, 29.0], "elements": "O Si O O O O O O Si Si O O O Si O O O Si O O Si O O O Si Si O Si Si Si Si O O O O O O Si Si O Si O Si O O O O O Si Si O O O Si O O O Si O O Si O Si O O Si Si O O O O O Hf O O O Hf O O O O O O O O O Hf O Hf O O O O O O O Hf O O O O O Hf O Hf O O O Hf O Hf Hf Hf O O O Hf O Hf Hf O O O Hf Hf O Hf O Hf O O Hf O O O Hf O Hf Hf Hf O Hf O O O Ti Ti O O O O Bi O O O Ti O Bi O O Ti Ti Ti O O O O", "tags": "11000011000111110101000110110001100010001001010111000100100101010110100021211122221122221212212211122111121222221212111121122122212211111212211111111111111111111111111", "positions_angstrom": [[9.806, 4.357, 11.966], [0.785, 1.156, 9.236], [7.84, 9.416, 5.623], [8.157, 5.403, 7.412], [1.144, 0.239, 5.87], [3.814, 4.537, 5.61], [6.936, 8.811, 10.267], [6.713, 0.867, 9.692], [5.002, 1.686, 6.145], [2.759, 5.348, 6.573], [5.724, 2.92, 5.399], [3.122, 3.074, 13.615], [4.468, 10.002, 9.927], [3.284, 1.49, 13.314], [7.194, 4.492, 11.446], [1.685, 1.124, 17.811], [7.448, 3.324, 8.921], [8.628, 5.224, 11.201], [1.737, 1.59, 7.992], [3.442, 1.27, 11.715], [8.158, 5.497, 5.785], [0.932, 2.723, 5.672], [3.029, 6.828, 5.991], [9.21, 5.107, 9.704], [8.286, 8.381, 11.118], [9.995, 9.21, 8.675], [9.594, 8.698, 10.173], [0.525, 3.286, 11.458], [6.322, 9.556, 6.189], [4.019, 7.942, 6.607], [8.679, 4.283, 8.463], [5.378, 5.684, 9.924], [8.407, 6.785, 11.492], [1.177, 5.092, 6.472], [6.14, 9.698, 7.807], [0.122, 8.522, 5.627], [0.422, 2.269, 12.689], [4.744, 5.787, 8.469], [5.435, 4.437, 5.854], [9.903, 0.354, 8.725], [5.667, 4.407, 10.895], [5.652, 0.36, 5.529], [0.051, 3.935, 6.25], [4.635, 4.491, 12.102], [9.838, 3.474, 7.644], [5.291, 3.054, 10.096], [8.956, 8.503, 7.663], [1.769, 0.182, 10.102], [3.173, 10.368, 10.895], [6.228, 2.262, 9.04], [4.578, 7.365, 8.044], [5.369, 8.294, 5.775], [9.338, 4.465, 5.296], [5.262, 0.403, 15.412], [8.583, 6.984, 5.385], [2.973, 9.179, 6.516], [0.29, 2.47, 10.08], [1.333, 9.26, 6.473], [5.412, 1.902, 7.69], [1.977, 4.015, 11.402], [9.041, 8.372, 6.041], [4.621, 0.763, 13.934], [1.845, 1.586, 6.372], [8.249, 9.069, 12.597], [5.596, 4.886, 7.416], [3.102, 4.315, 12.546], [6.035, 9.901, 9.431], [3.397, 1.702, 5.962], [2.963, 9.194, 11.981], [3.217, 5.222, 8.156], [0.969, 8.95, 8.03], [6.674, 5.241, 5.155], [6.743, 7.89, 23.308], [1.571, 6.133, 19.542], [10.7, 6.151, 23.681], [1.668, 2.624, 19.974], [8.242, 9.54, 18.528], [9.489, 4.44, 18.119], [2.641, 9.647, 23.728], [5.446, 9.639, 23.677], [2.96, 4.392, 21.904], [0.24, 4.403, 21.718], [4.36, 9.623, 19.929], [6.826, 5.959, 19.609], [2.642, 6.142, 23.722], [8.216, 0.893, 21.917], [6.742, 0.89, 23.304], [7.888, 9.644, 23.734], [0.344, 4.313, 19.665], [0.247, 0.894, 21.721], [7.143, 7.906, 18.072], [10.692, 2.654, 23.672], [2.966, 0.892, 21.913], [1.793, 8.125, 17.84], [5.497, 7.884, 21.719], [8.218, 7.897, 21.923], [3.168, 9.696, 18.138], [3.366, 6.05, 15.948], [6.984, 0.5, 17.965], [5.489, 4.389, 21.712], [2.636, 2.646, 23.723], [4.199, 1.017, 18.291], [5.706, 0.869, 19.59], [9.717, 7.918, 18.093], [2.989, 2.651, 18.506], [0.248, 7.908, 21.728], [0.614, 4.605, 14.745], [8.212, 4.398, 21.911], [4.08, 6.141, 22.195], [7.883, 2.644, 23.723], [9.33, 6.147, 22.207], [1.492, 4.396, 23.301], [2.961, 6.236, 17.936], [5.495, 0.886, 21.716], [1.061, 6.202, 16.745], [5.445, 6.135, 23.673], [5.656, 7.835, 19.566], [0.21, 2.716, 16.168], [0.604, 7.936, 19.614], [8.346, 6.206, 18.285], [5.441, 2.642, 23.67], [4.087, 10.051, 16.184], [4.32, 6.192, 20.048], [1.498, 7.897, 23.311], [1.493, 0.896, 23.306], [1.542, 4.102, 17.896], [4.082, 9.643, 22.2], [7.888, 6.14, 23.732], [9.326, 2.647, 22.198], [6.858, 9.59, 19.988], [10.698, 9.655, 23.692], [4.076, 2.643, 22.193], [4.348, 2.671, 20.132], [5.688, 1.848, 16.016], [9.601, 9.664, 20.076], [9.921, 2.894, 14.258], [9.656, 2.588, 20.069], [6.738, 4.391, 23.3], [0.411, 0.938, 19.585], [9.334, 9.647, 22.212], [2.967, 7.895, 21.916], [5.484, 4.441, 19.613], [1.654, 9.759, 19.694], [9.552, 6.164, 20.042], [6.538, 9.933, 15.067], [7.695, 5.521, 15.378], [1.946, 5.971, 14.848], [2.089, 0.646, 14.035], [8.242, 3.946, 14.604], [2.706, 5.709, 13.231], [9.488, 1.049, 14.967], [7.418, 2.406, 17.048], [7.211, 7.094, 14.51], [6.985, 5.071, 16.98], [9.669, 0.513, 17.858], [7.809, 8.797, 14.394], [4.078, 4.399, 18.16], [2.822, 9.174, 14.111], [1.081, 9.7, 16.066], [6.579, 2.812, 18.986], [0.174, 4.563, 16.655], [0.26, 8.041, 16.284], [0.186, 0.79, 16.34], [9.15, 8.762, 15.635], [4.261, 7.87, 18.084], [1.094, 7.601, 14.619], [9.204, 6.078, 16.205]]}, "run_times": ["melt and quench of 2 cells with the learned potential PET-MAD, 64 runs (167 atoms): 2,158 to 6,281 s each on 4 vCPUs (AMD EPYC, Intel Xeon).", "r²SCAN relaxation, 128 runs (167 atoms): 103 to 1,185 s each on 16 vCPUs (AMD EPYC, Intel Xeon).", "HSE06 single point, 4 runs (167 atoms): 488 to 725 s each on 16 vCPUs (AMD EPYC, Intel Xeon)."]}